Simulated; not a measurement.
{"formula": "KLiYF5", "space_group": "P2_1/c", "property": "point defect", "of": {"defect": "Co on Li's site"}, "method": {"name": "r²SCAN supercell at one k-point, searched from several starting structures in PBEsol, corrected for its size, and set against HSE06's band edges", "program": "VASP 6.6.1, with our DFT code for the band edges and the permittivity, and pydefect 0.10.1 for the correction", "known_error": "Twenty-nine levels of Ti to Cu, nearly all in tetrahedral semiconductors, were 0.2 eV from measured ones on average, but both in gaps of over 3.5 eV were 0.8 too high; formation energies were 0.5 eV off for Schottky and Frenkel pairs, nearly all in halides, and a like calculation of neutral oxygen vacancies was 0.8 eV off."}, "notes": ["Charges from +4 to −4 were calculated, in a supercell of 96 atoms whose images lie 10.6 Å apart. There, at one mean-value k-point, away from Γ, VASP relaxed 49 defect structures with PBEsol, and then, with r²SCAN, the best at each charge that the defect held. A relaxation stops, often at its first step in the second functional, once it is predicted to gain under 4 meV more in the first or 8 meV in the second, and that gain is counted. One that runs out of steps may have up to 50 meV left. The size correction (after Kumagai and Oba) uses a static permittivity of 6.5 to 6.7 by axis.", "Only the nearest neighbours are listed, so longer bonds may be left out.", "The remaining notes are on the crystal's structure and ground state.", "The gap of a halide in r²SCAN is typically 25 to 35% too narrow, by our tests."], "caution": "Some of these results are doubtful; see the notes after them.", "structure": {"cell": {"a": 6.447, "b": 11.697, "c": 6.269, "beta": 113.58}, "sites": [["K", "4e", 0.0551, 0.1508, 0.0408], ["Li", "4e", 0.4394, 0.745, 0.5391], ["Y", "4e", 0.3176, 0.5026, 0.18], ["F", "4e", 0.044, 0.5095, 0.8249], ["F", "4e", 0.276, 0.6966, 0.2218], ["F", "4e", 0.2908, 0.175, 0.7834], ["F", "4e", 0.3345, 0.5331, 0.549], ["F", "4e", 0.4619, 0.1058, 0.4627]], "relaxed_in": "r²SCAN", "starting_structure": "a measured one from the Crystallography Open Database"}, "values": {"stable_charges": null, "transition_levels": null, "formation_energy_with_fermi_level_at_valence_band_top_eV": null, "formation_energy_with_fermi_level_in_mid_gap_eV": null}, "ground_state": {"method": "r²SCAN", "program": "our DFT code", "energy_above_hull_meV_per_atom": 0, "magnetic_order": "none"}, "notes_on_the_results": {"notes": ["The band edges are HSE06's, by our DFT code, 9.6 eV apart. Aligned by the mean electrostatic potential, HSE06's valence-band top lies 1.06 eV below r²SCAN's, and its conduction-band bottom 0.31 eV above r²SCAN's, whose gap is 8.19 eV with the supercell's settings. Unless it is said below, a deep level stays put while those edges move, so its depth changes by that edge's shift.", "The defect's levels aren't settled, since at a charge of +4, +3, −2, −3 and −4 a run didn't finish or didn't settle.", "The study goes on without counting those runs of the defect, so none of the numbers below is settled. That leaves no calculated state at a charge of +4 and +3, though one there may be stable. It may lie far lower, so any formation energy below may be far too high, and any charge beyond those that were calculated is a guess. As the Fermi level rises through the gap, the defect's charge goes from +2 to +1, then 0, then −2, then −3. (+2/+1) lies 2.07 eV above the valence-band top and 7.50 eV below the conduction-band bottom. (+1/0) lies 6.23 eV above the valence-band top and 3.33 eV below the conduction-band bottom. (0/−2) lies 8.08 eV above the valence-band top and 1.48 eV below the conduction-band bottom. It takes more than one electron at once (negative U), and there the charge −1 lies 0.17 eV higher. (−2/−3) lies 9.55 eV above the valence-band top and 0.02 eV below the conduction-band bottom.", "At a charge of +2, with four unpaired electrons and 81% of the atoms' spin on one Co, it has 5 F at 1.81 to 1.96 Å, where Li had 4 F at 1.84 to 1.96 Å. At a charge of +1, with three unpaired electrons and 93% of the atoms' spin on one Co, it has 5 F at 1.93 to 2.13 Å, where Li had 4 F at 1.84 to 1.96 Å. At a charge of 0, with two unpaired electrons and 96% of the atoms' spin on one Co, it has 4 F at 1.97 to 2.23 Å, where Li had 4 F at 1.84 to 1.96 Å (of which 1 F is now 2.56 Å away), and lies 0.4 Å off the site. At a charge of −2, with two unpaired electrons and 96% of the atoms' spin on one Co, it has 2 F at 2.25 to 2.51 Å, where Li had 4 F at 1.84 to 1.96 Å (of which 2 F are now 2.84 to 3.31 Å away), and lies 0.6 Å off the site, and one F atom has moved 2.0 Å away from the defect's site. At a charge of −3, with one unpaired electron and 78% of the atoms' spin on one Co, it has 2 F at 2.30 to 2.60 Å and 1 Li at 2.71 Å, where Li had 4 F at 1.84 to 1.96 Å (of which 2 F are now 3.09 to 3.27 Å away), and lies 0.8 Å off the site, and one F atom has moved 2.0 Å away from the defect's site.", "Formation energy, not settled: 0.61 eV with the Fermi level in mid-gap (−6.24 eV at the valence-band top and −0.92 eV at the conduction-band bottom), under the conditions of growth that favour the defect most, with chemical potentials, counted from the elements at 0 K, of 0.00 eV for Co and −2.82 eV for Li, in equilibrium with elemental Co, solid KCoF₃ from the Materials Project and solid KY₂F₇ from the Materials Project. Where the energy is below zero, the defect would form until it had moved the Fermi level.", "At a charge of 0 the defect can capture a hole from the valence-band top, which frees 6.23 eV. Its luminescence isn't settled, since its levels aren't, so these numbers are only for information. The atoms then move, by 4.0 amu^½ Å in mass-weighted distance, and give 2.38 eV to phonons, so the emission peaks at 3.85 eV. Of that relaxation, 0.57 eV is the correction for the cell's size, mostly for the ions' polarisation beyond it. The motion and its forces are only those within the cell. By the forces that set off that motion, the phonons' mean energy is 37 meV, and so the Huang–Rhys factor is 65. That makes the band 0.70 eV wide at half its height in the cold, and 0.89 eV at 300 K. The two states' parabolas cross 1.6 eV up, which is the classical barrier to capture without light. Any error in HSE06's gap passes into these energies.", "At a charge of +4, +3, −2, −3 and −4 at least one starting structure didn't settle, or rearranged the whole cell, and is left out. Where Co has a partly filled d or f shell, its levels are less sure, since r²SCAN misplaces such a shell. That near the conduction-band bottom, and at so high a charge, (−2/−3) may not lie in the gap at all, given the error of the correction for the cell's size."]}, "run_times": {"this_property": ["Our DFT code, r²SCAN single point (32 atoms, 24 k-points): 24 s on 4 vCPUs (Intel Xeon).", "Our DFT code, HSE06 single point with band energies (32 atoms, 12 k-points, bands at 3 k-points): 2.0 min on 16 vCPUs (Intel Xeon).", "Our DFT code, r²SCAN single point with band energies (32 atoms, 48 k-points, bands at 4 k-points): 14 s on 16 vCPUs (Intel Xeon).", "Our DFT code, r²SCAN DFPT Γ-point phonons, permittivity and Born charges with their ground state (32 atoms, 24 k-points, further k-points of its own for the field's response): 87 s on 16 vCPUs (AMD EPYC).", "pydefect, finite-size charge corrections, 41 runs: 2 to 5 s each on 4 vCPUs, summing to 1.8 min.", "Its runs, timed or not, include those on the perfect crystal, and any on an element, but not those behind its hull of competing phases."]}}